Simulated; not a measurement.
{"formula": "Zn4InGaO7", "space_group": "P6_3/mmc", "property": "a calculation that gave no result", "of": {"calculation": "a search for hops in a learned potential", "settings": {"ion": "O", "by": "vacancy"}}, "method": {"name": "a search for hops in a learned potential, for the crystal as relaxed in r²SCAN", "program": "UPET 0.3.1, and the DFT code"}, "notes": ["The remaining notes are on the crystal's structure and ground state.", "The gap of an oxide of Zn, Cd, In or tetravalent Sn in r²SCAN is often half the real one."], "structure": {"cell": {"a": 3.279, "c": 32.833}, "sites": [["Zn", "4e", 0, 0, 0.1713], ["Zn", "4f", "1/3", "2/3", 0.0928], ["In", "2a", 0, 0, 0], ["Ga", "2c", "1/3", "2/3", 0.25], ["O", "2b", 0, 0, 0.25], ["O", "4e", 0, 0, 0.1114], ["O", "4f", "1/3", "2/3", 0.0331], ["O", "4f", "1/3", "2/3", 0.19]], "relaxed_in": "r²SCAN", "starting_structure": "a calculated one from the Materials Project"}, "ground_state": {"method": "r²SCAN", "program": "dft", "energy_above_hull_meV_per_atom": 13, "magnetic_order": "none"}, "notes_on_the_results": {"notes": ["No barrier is given for O by vacancies, since the search in the learned potential failed to reach the saddle of a hop that may decide the barrier, and a second search, in PET-OMat, gave no sound path either. So DFT had no sound path to calculate. The search ran in the learned potential PET-MAD, in a supercell of 182 atoms that repeats every 8.7 Å, with the crystal's lattice held. The vacancy and its saddles were then relaxed again in a cell of 364 atoms (8.7 Å), whose energies are given. The potential has no notion of charge. The vacancy is lowest at O2. It is 0.01 eV higher at O3; 0.01 eV higher at O4; 0.21 eV higher when split, with one O between two empty sites, O2 and O4, that lie 3.20 Å apart (that O has 3 Zn at 1.87 to 1.98 Å, 1 more Zn at 2.21 Å and 2 O at 2.73 Å); and 0.33 eV higher at O1. Energies are counted from the vacancy's lowest form. The vacancy's lowest hops are one from O2 to the split form on O2/O4, in which 2 atoms move, but not in step, by 3.28 and 0.99 Å, with its saddle at 1.34 eV; one from the split form on O2/O4 to the split form on O2/O4, in which 3 atoms move, but not in step, by 3.28, 0.99 and 0.99 Å, at 1.34 eV; one from O2 to O2, of 3.28 Å along a, at 1.35 eV; another from the split form on O2/O4 to the split form on O2/O4, in which 3 atoms move, but not in step, by 3.28, 0.99 and 0.99 Å, at 1.35 eV; another from the split form on O2/O4 to the split form on O2/O4, in which 3 atoms move, but not in step, by 3.28, 0.99 and 0.99 Å, at 1.35 eV. Of 31 candidate hops, 14 were followed to a saddle. As the potential relaxes them, without DFT, the hops that it followed to a saddle cross the crystal in the ab plane at 1.34 eV, which is at best an upper limit. That figure doesn't count as a value. Halfway along, and roughly relaxed by the potential in the smaller cell, one hop whose saddle wasn't reached lies at 0.57 eV. The search broke down there, so that is no result. Its band had its highest image at 1.83 eV when given up, which is no result either. The search was then repeated with PET-OMat as the potential. As the potential relaxes them, without DFT, the hops that it followed to a saddle cross the crystal in the ab plane at 2.14 eV, which is at best an upper limit. That figure doesn't count as a value. Halfway along, and roughly relaxed by the potential in the smaller cell, one hop whose saddle wasn't reached lies at 1.74 eV. The search broke down there, so that is no result. Its band had its highest image at 2.13 eV when given up, which is no result either. Every barrier, place, length and energy here, but the perfect crystal's, comes from structures that the learned potential relaxed and DFT didn't. Fixed settings of the search for hops, unless a run says otherwise: BFGS relaxes the defect's forms to 0.015 eV/Å or for 150 steps, whichever comes first. Each hop is first relaxed halfway along, in up to 5 of the roomiest ways past the atoms in between. Only hops that may bear on a barrier, and a few more, get a band, by one of those ways. Another way gets one only if its middle lies below that band's top, so a lower way can be missed. A band starts with 5 to 9 images between its ends, and has springs of 1 eV/Å² and the improved tangent. FIRE moves it to 0.3 eV/Å or for 25 steps, and then, with its top image climbing and looser limits for the others, to 0.04 eV/Å or for 80 steps. A band that passes a resting place is split there. A top image that hasn't settled is then moved on its own, by BFGS. A hop is given up if its ends relax to other places, if over 0.12 eV/Å is left on its top image, or if an atom jumps over 2.2 Å between images. In a larger cell BFGS relaxes each form and saddle to 0.01 eV/Å or for 110 steps, with a saddle kept from moving along its band. Any band still running 120 minutes into the search is stopped, and so is any relaxation at 180 minutes. Within one search, any second potential only recalculates the energies, with no atom moved, and its figures aren't given here."]}, "run_times": {"this_calculation": ["The learned potential PET-MAD, relaxations and nudged elastic bands for a vacancy's hops, then single points of the smaller cell in PET-OMat (181 atoms, at least 14 paths, minima and saddles relaxed again with 363 atoms): 2.1 h on 16 vCPUs (AMD EPYC).", "The learned potential PET-OMat, relaxations and nudged elastic bands for a vacancy's hops, then single points of the smaller cell in PET-MAD (181 atoms, at least 8 paths, minima and saddles relaxed again with 363 atoms): 16 min on 16 vCPUs (AMD EPYC).", "Together these used 39 vCPU-hours."]}}